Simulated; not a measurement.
{"film": "TiN", "face": "TiN(100)", "precursor": "Ti(CH3)Cl3", "co_reactants": ["NH3"], "about": "A calculated cycle of thermal atomic layer deposition (ALD), in growth on one face of the film itself, so it says nothing of nucleation on another material. Its values are calculated, and use a measurement only where they say so. The precursor and the process may never have been tried, and volatility wasn't calculated. * marks an adsorbed species, (g) a gas and (s) a solid. Formulas show which atoms are joined, and no multiple bonds.", "caveat": "In rev-vdW-DF2's tests of this slab with Cl, CO and an adatom, a finer k-mesh than the energies' moved an energy of adsorption by up to 0.03 eV (1.4%), a wider cell (where the site was the same) by 0.010 eV (0.5%), and more held layers by 0.12 eV (6.2%), where the percentages are of those energies' mean size. Its low work function can bring the program's warning of density in the vacuum, but 7.5 Å more vacuum moved the energies of NH₃, NH₂ and Br by under 0.001 eV (0.1% of their binding). Vibrations are taken on a rigid slab, so by the reduced mass the stretch of a bond to one of its N, other than H's, can be a quarter or more too low.", "series": ["Thermal ALD on TiN(100) with NH3, in which the metal's precursor changes", "Thermal ALD on TiN(100) from Ti(CH3)Cl3, in which the co-reactant changes", "Thermal ALD from Ti(CH3)Cl3 and NH3, in which the film or its face changes"], "conditions": "Ti(CH3)Cl3 at 10 Pa for 2 s, then NH3 at 100 Pa for 10 s, each followed by 5 s in vacuum.", "method": {"slab": "The slab was cut from the crystal at rev-vdW-DF2's lattice (a = 4.230 Å), and is 6.4 Å thick, with its lowest 50% of atoms held and N and Ti outermost. In rev-vdW-DF2 it had the lowest surface energy of 6 endings with the film's own formula, of 6 low-index faces that aren't polar, each in its smallest cell.", "dft": "Plane-wave PAW DFT in our DFT code. Each adsorbed fragment and each step was calculated alone on a slab about 11 to 14 Å wide. Learned potentials proposed poses and paths, and rev-vdW-DF2 gave the structures and the adsorbates' harmonic vibrations. r²SCAN+rVV10, optB88-vdW and RPBE are single points on those. optB88-vdW is close kin to rev-vdW-DF2, so their agreement shows little. RPBE has no dispersion, and can leave a molecule unbound on those structures, which acts as a false barrier to its landing, so its kinetics means little for bulky precursors.", "network": "The steps were listed by rule: the loss of each ligand, the scissions of small fragments, chosen transfers of H and of ligands, and the ways to volatile products. A step outside that list may be faster. A metal complex or silane that any of our cycles doses is taken only in the pose in which it lands, even where a step makes it on the face. Some have a form that is lower by 0.2 to about 2 eV, so such a step can be far too slow. No step here joins C* to C2*, which can matter. On a nitride the metal can also take one NH3, or a fragment of it, which may have fewer H as ligands leave. It keeps that while its other ligands leave in one assumed order. The metal and its N then join a nitride as at a kink, bare or with one adsorbed O, or in the further run with one halogen, and nitrides can grow in every run. No N bridges two adsorbed metal atoms, and the slab's own N can be bonded to, but leaves only by way of the solid. An amine or a hydrazine gives the metal N only by breaking on the face. For crowding, species with only N, H and the metal count as a co-reactant's, whichever reactant brought their N.", "rates": "Harmonic transition-state theory, on the adsorbates' own modes less a saddle's lowest, with those under 50 cm⁻¹ raised to that, and ideal gases with their full entropy. There's no tunnelling, and equivalent paths count once. Diffusion and a molecule's landing in its adsorbed state are assumed to have no barrier. An atom joins or leaves a solid, with no barrier, as a bare adatom. On a flat face a lone one usually lies well above the solid, so the last ligand may leave more easily at a real step or island. A metal atom can also do so with one of the face's O, as at a kink, and in a further run with one halogen. Either can give etching, which may or may not be real. Where DFT's layers of a compound film's own elements, or of Al or Zn, gather into islands, atoms also pass straight between those and the solids, which can speed etching as well as growth, though a step's values are a lone adatom's. Other atoms first have to leave theirs.", "simulation": "Our own mean-field rate equations, with 15 sites a nm² and nothing fitted to measurements, ran from the clean face for up to 100 cycles. Residues can go on building up for thousands, so even a growth that isn't marked as still changing may later fall, or stop. By-products never return, one with a metal, Si or B but no C or H leaves no faster than its vapour pressure in that functional allows (where it isn't also a reactant, and the calculated solids and 100 Pa of O2 can make it up; RPBE's is often many powers of ten above the others', and can give false etching), and the face keeps its structure. In a cycle, residues stay on top and block the face, and a solid that their chemical potentials favour is only noted. The precursor was also run by itself, on the steps that all its cycles on this face share, and once more with its metal's carbides, nitrides, oxides and phosphides free to grow and one atomic layer of the film within reach. Any carbon of its own can also become graphite, with no barrier, in a third such run, and in no other. In those three its own O, and its N except on a nitride, are crowded as its other fragments are. No other solid has a surface of its own, so the model can miss the growth of an oxide that ends a real window. The cycles ended sooner only where they repeated exactly, or were very slow to integrate. Any others are marked as still changing if their deposit varied by over 5% plus 0.005 atoms a nm² in the last 30, unless they swing. A swing's mean can depend on the time steps. The metal and each calculated compound of the film's two elements can grow, with no barrier to nucleation or to mixing, though a bare metal atom reaches a compound only through its pure solid, and one atomic layer of the earlier film can react in each cycle, or in the whole of a reactant's run by itself. Many windows rest on that depth. Bare foreign adatoms that are under 1e-20 a site name no solid, unless the face also holds islands of them, or bare carbon chains.", "crowding": "A fragment's binding weakens as in DFT's layers of it, or of one with the same two or more atoms other than H, and steeply beyond the densest, which a small cell can make too sharp for a large ligand. Any other, and NH3, is raised by the layer's spreading pressure times its van der Waals footprint, and if it's volatile by at most its binding. Any attraction in DFT's layers is left out, unless single atoms gather into islands. A gas with a calculated vapour pressure counts as volatile above 1e-4 Pa, a sharp switch that can itself start or stop the growth. Only this cycle's own layers lend their curves, so another cycle on this face may crowd the same fragment differently. A molecule that may lie on top of the layer takes almost no room, so one that evaporates slowly can pile up past a layer. A metal complex's saddle is raised as its reactants are, and any other by the mean of its two sides. There are no hydrogen bonds between unlike species, so NH3 and H2O are hindered too much. In 5678 of our rev-vdW-DF2 calculations of a fragment or a saddle in a layer of another, made after this rule was chosen, the mean rise was 0.52 eV, and 0.80 eV by this rule, whose mean error was 0.50 eV (77% of the rises' mean size). 40% of those layers were of O, CO, Cl or F, and 75% on pure metals. A full layer can jam, since a step's products need their whole size in it, which can give a false lack of growth. Growth can be very sensitive to those sizes: making one residue 7% smaller cut one cycle's a hundredfold, and giving fragments that differ only in H their own sizes, in place of one, moved some onsets by over 200 K, in several functionals alike. The model also assumes that H crowds only H, that bare metal atoms crowd only each other, that a co-reactant's own O, N, halogen, Si, B, Al or Zn species crowd only each other (but for O beside a halide or oxide precursor), and that all the rest crowd each other. In DFT's layers those groups do crowd each other. The assumption stands in for a real layer's defects and for reactions on top of it, so the groups' amounts can add up to more than a real face holds. One further run has a single group."}, "checks_against_measurements": ["This model missed our pass mark against published processes (70% of each outcome right, and temperatures within 50 K, better than guessing their median and 75% in order). So did an earlier version, whose cases guided its changes. It ran at its own doses, on flat faces, and is fitted to no case, but wasn't built blind to any. Growth counted, self-limited or not, at any temperature that the paper tried, unless one foreign solid stayed favoured. The figures are rev-vdW-DF2's. Its new cases are too few for a pass. Of 6 processes that grew the metal, it grew it in 3, but all of those are just old cases with one more dose. In 6 that grew an oxide or a nitride, it grew no metal, but nothing else either. For 7 precursors, its temperatures of decomposition were a mean 219 K from the published ones (42% of the absolute temperature; +162 K with its sign), or 120 K (23%; +40 K) if their carbon can become graphite, against 85 K for guessing their median. Many of the published ones are only upper bounds, and one is disputed. On the old cases, which are no test of the changes, it grew the metal in 19 of the 24 that did (RPBE in 4, and rev-vdW-DF2 in 2 if every adsorbate crowds every other), and wrongly in 3 of the 11 that didn't. It was off by 78 K (16%; +58 K) in 18 lowest reported temperatures of growth, against 47 K for guessing, and by 267 K (50%; +255 K) in 8 of decomposition, or 126 K (24%; +37 K) with graphite, against 86 K. Temperatures outside 50 to 650 °C count as those ends, and without graphite 9 of the 15 precursors didn't decompose below 650 °C. Most of the processes that grew the metal burn the ligands of Ru, Rh or Ir, and none confirms the model's growth from a chloride, or of a silicide or an aluminide.", "The model also missed our pass mark on published processes for Co, Cu, Ni, Pt, W and four nitrides, with no silicide or aluminide among them. They were listed beforehand, but the model was then changed after runs on closely related cycles, and a few weren't calculated. In rev-vdW-DF2 it grew the metal in 13 of 15 that did (7 if every adsorbate crowds every other, and 4 in RPBE), though two of those were only a Cu precursor's own decomposition. The count stayed at 13 until more of nitrogen's steps were added, which made it 14, but that came after these results had been seen, so the gain is no test. It grew the metal in just 2 of 12 more that had been set aside as poorer tests. It grew a conducting nitride in 2 of 10 that did, and only from 450 °C. Of 28 that gave an oxide, another nitride or nothing, it wrongly grew the conductor in 11 (4 with that crowding), and nothing in 14. With O₂ or O₃ as the only co-reactant, all 12 processes of Co, Cu, Ni and W really gave oxides, but it gave the metal in 7. It was off by a mean 122 K (23% of the absolute temperature; +89 K with its sign) in 11 lowest reported temperatures of growth, most of all on the nitrides, against 79 K for guessing their median. In 11 temperatures of decomposition, many only bounds and none on Cu or Ni, it was off by 264 K (51%; +264 K), or 135 K (26%; +84 K) with graphite, against 66 K. Those figures count as 650 °C the 2 that didn't grow below that, and the 7 that didn't decompose (1 with graphite).", "Against the tabulated enthalpies of 26 whole reactions of 12 precursors (halides, carbonyls and RuO₄), for each molecule of precursor, the mean absolute error was 1.57 eV (47% of the mean size) in rev-vdW-DF2, 1.59 (47%) in r²SCAN+rVV10, 1.94 (57%) in optB88-vdW and 1.76 (52%) in RPBE. Every one was too far uphill in every method, so the methods' spread doesn't show this error. VASP repeated three of them in all but RPBE, and was a further 0.05 to 0.36 eV uphill (2% to 13% of the error). In rev-vdW-DF2, 93 differences between them of over 0.3 eV (5.1 on average) were 15% off, and 95% had the right sign. So rev-vdW-DF2 missed our pass mark (0.5 eV and 15%). For 3 that burn two precursors' ligands, the mean absolute error was 5.53 eV (8.9% of the mean size) in rev-vdW-DF2, 4.46 (7.1%) in r²SCAN+rVV10, 5.67 (9.1%) in optB88-vdW and 4.88 (7.8%) in RPBE. So rev-vdW-DF2 missed our pass mark (the same).", "Against 15 barriers of small molecules on Ru, Rh, Ir and NiAl, derived from measurements (three are those of functionals that match molecular beams, one of them RPBE), the mean absolute error was 0.41 eV (46% of the mean size) in rev-vdW-DF2, 0.50 (55%) in r²SCAN+rVV10, 0.35 (39%) in optB88-vdW and 0.16 (18%) in RPBE. On average rev-vdW-DF2 put the 7 from the gas 0.56 eV (77%) too low, the 5 splittings on the surface 0.29 eV (31%) too low and the 3 recombinations 0.28 eV (22%) too high. In rev-vdW-DF2, 29 differences between them of over 0.2 eV (0.87 on average) were 58% off, and 86% had the right sign. So rev-vdW-DF2 missed our pass mark (0.2 eV and 25%, with differences under 50% off and 85% right in sign). RPBE met it. Trends between faces are barely tested. No measured case had a halogen, a precursor or a large ligand, or was on Mo or a silicide.", "Against 9 binding energies of H, O and small molecules on Ru, Rh and Ir, derived from measurements, the mean absolute error was 0.33 eV (29% of the mean size) in rev-vdW-DF2, 0.49 (43%) in r²SCAN+rVV10, 0.33 (29%) in optB88-vdW and 0.29 (25%) in RPBE. In rev-vdW-DF2, all of them were too strong. RPBE's error is mostly that of NH₃ and two alkanes, which it binds too weakly or not at all. In rev-vdW-DF2, 7 differences between them of over 0.2 eV (0.61 on average) were 25% off, and 100% had the right sign. So rev-vdW-DF2 missed our pass mark (0.2 eV and 25%, with differences under 50% off and 85% right in sign). Trends between faces are barely tested. No measured case had a halogen, a precursor or a large ligand, or was on Mo or a compound."], "this_network": {"fragments": 76, "steps": {"with a saddle": 138, "with no saddle on their lowest proposed path": 2, "with an estimated top": 12, "dropped, since a fragment of theirs falls apart by itself": 2, "left out for want of a value": 2}, "layers": 13, "left_out": ["TiNCl3* + H* → TiNCl2* + HCl*", "Ti(NH2)Cl* + H* → Ti(NH2)* + HCl*"]}, "how_steps_are_given": "Each functional's list is the reaction energy and the barrier (electronic, in eV), and log10 of the rate constant per second at 200, 300 and 400 °C. All are for the bare face, and count from reactants that lie apart, so crowding changes them. A rate is the constant times each reactant's coverage, and a landing's is for one site at its dose's pressure. The bonds and the prefactor are rev-vdW-DF2's, and the prefactor goes with the electronic barrier at 300 °C. The lists of fastest steps rank only scissions, chosen transfers and desorption, and not additions or most other reverse steps, which may be faster.", "cycle": {"simulation": "rev-vdW-DF2's at 400 °C", "outcome": "self-limited growth", "its last cycle's balance for each Ti atom, to two figures, without traces but with side reactions, which an endless supply of gas can make huge": "24 Ti(CH3)Cl3(g) + NH3(g) → TiN(s) + 2.9 TiCl4(g) + 20 TiCl3(g) + 0.075 C2H2(g) + 0.45 H2(g) + 22 CH3(g) + 2.4 CH4(g) + 0.069 HCl(g)", "doubt": "For its gases to leave at 400 °C, the model's crowding has to weaken their binding: TiCl4's by at least 1.2 eV. On a real face they may stay, or react in another way.", "route": "One closed route along that cycle's net flows, for one unit of TiN. Others run beside it, so its net reaction needn't be the balance.", "net": {"reaction": "4 Ti(CH3)Cl3(g) + NH3(g) → TiN(s) + 3 TiCl4(g) + CH3(g) + 3 CH4(g)", "electronic energy, and free energy at 200, 300 and 400 °C with each gas at 1 bar, in eV": {"rev-vdW-DF2": [-3.19, -3.9, -4.03, -4.15], "r²SCAN+rVV10": [-3.24, -3.95, -4.08, -4.2], "optB88-vdW": [-3.18, -3.89, -4.02, -4.14], "RPBE": [-2.58, -3.29, -3.42, -3.54]}, "agreement": "The functionals agree on the sign at 300 °C, where they differ by up to 0.66 eV, or 17% of its mean size."}, "doses": [{"dose": "Ti(CH3)Cl3", "sum": "4 Ti(CH3)Cl3(g) + Ti(NH)Cl3* → TiN(s) + 3 TiCl4(g) + Ti(CH2)Cl3* + CH3(g) + 2 CH4(g)", "steps": [{"step": "Ti(CH3)Cl3(g) → Ti(CH3)Cl3*", "times": "4", "rev-vdW-DF2": [-3.45, 0.0, 3.8, 3.8, 3.7], "r²SCAN+rVV10": [-3.93, 0.0, 3.8, 3.8, 3.7], "optB88-vdW": [-3.59, 0.0, 3.8, 3.8, 3.7], "RPBE": [-1.63, 0.0, 3.8, 3.8, 3.7]}, {"step": "Ti(CH3)Cl3* → Ti(CH2)Cl3* + H*", "rev-vdW-DF2": [1.05, 1.39, -1.0, 1.4, 3.1], "r²SCAN+rVV10": [0.87, 1.42, -1.3, 1.1, 2.8], "optB88-vdW": [0.95, 1.44, -1.6, 0.9, 2.6], "RPBE": [0.99, 1.44, -1.5, 0.9, 2.7], "bonds_at_the_saddle": "C–H 1.72 Å", "log10_prefactor": 13.6}, {"step": "Ti(CH3)Cl3* → TiCl3* + CH3*", "rev-vdW-DF2": [1.02, 1.51, -2.3, 0.5, 2.4], "r²SCAN+rVV10": [0.95, 1.65, -3.8, -0.7, 1.4], "optB88-vdW": [0.96, 1.5, -2.2, 0.6, 2.5], "RPBE": [0.71, 1.47, -1.8, 0.9, 2.8], "bonds_at_the_saddle": "Ti–C 3.72 Å", "log10_prefactor": 13.8}, {"step": "Ti(NH)Cl3* → Ti(NH)Cl2* + Cl*", "rev-vdW-DF2": [0.61, 0.86, 4.0, 5.6, 6.7], "r²SCAN+rVV10": [0.65, 0.92, 3.3, 5.0, 6.2], "optB88-vdW": [0.59, 0.84, 4.2, 5.7, 6.8], "RPBE": [0.33, 0.77, 5.0, 6.4, 7.4], "bonds_at_the_saddle": "Ti–Cl 3.85 Å", "log10_prefactor": 13.1}, {"step": "Ti(NH)Cl2* → TiNCl2* + H*", "rev-vdW-DF2": [0.73, 1.2, 0.5, 2.5, 4.0], "r²SCAN+rVV10": [0.55, 1.22, 0.2, 2.3, 3.8], "optB88-vdW": [0.62, 1.27, -0.2, 1.9, 3.5], "RPBE": [0.68, 1.3, -0.6, 1.7, 3.2], "bonds_at_the_saddle": "N–H 1.36 Å", "log10_prefactor": 13.1}, {"step": "Ti(CH3)Cl3* + H* → TiCl3* + CH4*", "times": "2", "rev-vdW-DF2": [-0.04, 0.45, 8.0, 8.9, 9.5], "r²SCAN+rVV10": [0.14, 0.62, 6.2, 7.4, 8.2], "optB88-vdW": [0.02, 0.53, 7.1, 8.2, 8.9], "RPBE": [-0.4, 0.34, 9.2, 9.9, 10.3], "bonds_at_the_saddle": "Ti–C 2.25 Å, C–H 1.47 Å", "log10_prefactor": 12.8}, {"step": "TiNCl2* → TiNCl* + Cl*", "rev-vdW-DF2": [1.22, 1.48, -2.8, -0.1, 1.9], "r²SCAN+rVV10": [1.09, 1.57, -3.8, -0.9, 1.1], "optB88-vdW": [1.17, 1.46, -2.6, 0.1, 2.0], "RPBE": [1.03, 1.44, -2.4, 0.3, 2.1], "bonds_at_the_saddle": "Ti–Cl 3.98 Å", "log10_prefactor": 12.9}, {"step": "TiNCl* → TiN* + Cl*", "rev-vdW-DF2": [1.05, 1.18, -0.2, 2.0, 3.5], "r²SCAN+rVV10": [1.22, 1.37, -2.2, 0.3, 2.1], "optB88-vdW": [1.04, 1.17, -0.1, 2.1, 3.6], "RPBE": [1.05, 1.24, -0.9, 1.4, 3.1], "bonds_at_the_saddle": "Ti–Cl 3.76 Å", "log10_prefactor": 12.4}, {"step": "TiCl3* + Cl* → TiCl4*", "times": "3", "rev-vdW-DF2": [-0.96, 0.27, 9.1, 9.6, 9.9], "r²SCAN+rVV10": [-0.88, 0.43, 7.4, 8.2, 8.7], "optB88-vdW": [-0.92, 0.28, 8.9, 9.5, 9.8], "RPBE": [-0.67, 0.46, 7.1, 7.9, 8.5], "bonds_at_the_saddle": "Ti–Cl 3.87 Å", "log10_prefactor": 11.9}, {"step": "TiCl4* → TiCl4(g)", "times": "3", "rev-vdW-DF2": [3.84, 3.84, -21.9, -15.0, -10.1], "r²SCAN+rVV10": [4.39, 4.39, -27.7, -19.8, -14.2], "optB88-vdW": [4.0, 4.0, -23.6, -16.4, -11.3], "RPBE": [2.08, 2.08, -3.1, 0.5, 3.1], "log10_prefactor": 18.8}, {"step": "TiN* → TiN(s), as at a kink, with no saddle by assumption", "reaction_energy_eV": {"rev-vdW-DF2": -4.02, "r²SCAN+rVV10": -4.18, "optB88-vdW": -3.94, "RPBE": -3.71}}, {"step": "CH3* → CH3(g)", "rev-vdW-DF2": [1.82, 1.82, -2.9, 0.2, 2.4], "r²SCAN+rVV10": [1.85, 1.85, -3.3, -0.1, 2.2], "optB88-vdW": [1.88, 1.88, -3.5, -0.2, 2.0], "RPBE": [1.46, 1.46, 0.9, 3.4, 5.2], "log10_prefactor": 16.3}, {"step": "CH4* → CH4(g)", "times": "2", "rev-vdW-DF2": [0.17, 0.17, 11.9, 12.0, 12.1], "r²SCAN+rVV10": [0.23, 0.23, 11.3, 11.5, 11.7], "optB88-vdW": [0.22, 0.22, 11.4, 11.6, 11.7], "RPBE": [-0.11, 0.0, 13.0, 13.1, 13.1], "log10_prefactor": 13.5}]}, {"dose": "NH3", "sum": "Ti(CH2)Cl3* + NH3(g) → Ti(NH)Cl3* + CH4(g)", "steps": [{"step": "NH3(g) → NH3*", "rev-vdW-DF2": [-0.86, 0.0, 5.3, 5.2, 5.2], "r²SCAN+rVV10": [-0.93, 0.0, 5.3, 5.2, 5.2], "optB88-vdW": [-0.89, 0.0, 5.3, 5.2, 5.2], "RPBE": [-0.37, 0.0, 5.3, 5.2, 5.2]}, {"step": "NH3* → NH2* + H*", "rev-vdW-DF2": [0.78, 1.06, 2.4, 4.1, 5.2], "r²SCAN+rVV10": [0.55, 1.03, 2.7, 4.3, 5.4], "optB88-vdW": [0.64, 1.08, 2.1, 3.8, 5.0], "RPBE": [0.67, 1.1, 1.9, 3.7, 4.9], "bonds_at_the_saddle": "N–H 1.51 Å", "log10_prefactor": 13.3}, {"step": "Ti(CH2)Cl3* + H* → Ti(CH3)Cl3*", "rev-vdW-DF2": [-1.05, 0.34, 8.7, 9.4, 9.9], "r²SCAN+rVV10": [-0.87, 0.54, 6.5, 7.6, 8.3], "optB88-vdW": [-0.95, 0.49, 7.1, 8.0, 8.7], "RPBE": [-0.99, 0.45, 7.5, 8.4, 9.0], "bonds_at_the_saddle": "C–H 1.72 Å", "log10_prefactor": 12.4}, {"step": "Ti(CH3)Cl3* + H* → TiCl3* + CH4*", "values": "as above"}, {"step": "TiCl3* + NH2* → Ti(NH2)Cl3*", "rev-vdW-DF2": [-1.68, 0.1, 10.9, 11.1, 11.2], "r²SCAN+rVV10": [-1.65, 0.23, 9.5, 10.0, 10.3], "optB88-vdW": [-1.64, 0.11, 10.8, 11.0, 11.2], "RPBE": [-1.4, 0.26, 9.2, 9.7, 10.1], "bonds_at_the_saddle": "Ti–N 4.20 Å", "log10_prefactor": 12.0}, {"step": "Ti(NH2)Cl3* → Ti(NH)Cl3* + H*", "rev-vdW-DF2": [0.87, 1.38, -0.3, 2.0, 3.6], "r²SCAN+rVV10": [0.72, 1.43, -0.8, 1.6, 3.3], "optB88-vdW": [0.77, 1.44, -1.0, 1.4, 3.1], "RPBE": [0.81, 1.47, -1.3, 1.2, 2.9], "bonds_at_the_saddle": "N–H 1.41 Å", "log10_prefactor": 14.1}, {"step": "CH4* → CH4(g)", "values": "as above"}]}]}, "competing_reactions": {"fastest_steps_of_each_reactant_and_ligand": {"Ti(CH3)Cl3*": [{"step": "Ti(CH3)Cl3* + H* → TiCl3* + CH4*", "values": "as above"}, {"step": "Ti(CH3)Cl3* → Ti(CH3)Cl2* + Cl*", "rev-vdW-DF2": [0.88, 1.08, 2.1, 4.1, 5.5], "r²SCAN+rVV10": [0.93, 1.14, 1.3, 3.5, 5.0], "optB88-vdW": [0.86, 1.06, 2.2, 4.2, 5.6], "RPBE": [0.6, 0.98, 3.1, 4.9, 6.2], "bonds_at_the_saddle": "Ti–Cl 3.79 Å", "log10_prefactor": 13.5}, {"step": "Ti(CH3)Cl3* → Ti(CH2)Cl3* + H*", "values": "as above"}, {"step": "Ti(CH3)Cl3* → Ti(CH3)Cl3(g)", "rev-vdW-DF2": [3.45, 3.45, -16.8, -10.6, -6.3], "r²SCAN+rVV10": [3.93, 3.93, -21.9, -14.8, -9.9], "optB88-vdW": [3.59, 3.59, -18.3, -11.9, -7.3], "RPBE": [1.63, 1.63, 2.6, 5.4, 7.4], "log10_prefactor": 19.7}], "NH3*": [{"step": "NH3* + NH* → 2 NH2*", "rev-vdW-DF2": [-0.42, 0.0, 13.0, 13.1, 13.1], "r²SCAN+rVV10": [-0.51, 0.0, 13.0, 13.1, 13.1], "optB88-vdW": [-0.43, 0.0, 13.0, 13.1, 13.1], "RPBE": [-0.42, 0.04, 12.9, 12.7, 12.5], "bonds_at_the_saddle": "N–H 1.29 Å, N–H 1.34 Å", "log10_prefactor": 13.1}, {"step": "NH3* + N* → NH2* + NH*", "rev-vdW-DF2": [-0.68, 0.15, 11.6, 11.6, 11.6], "r²SCAN+rVV10": [-0.97, 0.11, 12.0, 12.0, 11.9], "optB88-vdW": [-0.91, 0.16, 11.4, 11.5, 11.5], "RPBE": [-1.06, 0.24, 10.6, 10.8, 11.0], "bonds_at_the_saddle": "N–H 1.23 Å, N–H 1.40 Å", "log10_prefactor": 12.9}, {"step": "NH3* → NH3(g)", "rev-vdW-DF2": [0.86, 0.86, 7.0, 8.4, 9.3], "r²SCAN+rVV10": [0.93, 0.93, 6.2, 7.7, 8.8], "optB88-vdW": [0.89, 0.89, 6.7, 8.1, 9.1], "RPBE": [0.37, 0.37, 12.2, 12.7, 13.0], "log10_prefactor": 15.9}, {"step": "NH3* → NH2* + H*", "values": "as above"}], "CH3*": [{"step": "CH3* → CH3(g)", "values": "as above"}, {"step": "CH3* → CH2* + H*", "rev-vdW-DF2": [1.52, 2.06, -9.0, -5.3, -2.8], "r²SCAN+rVV10": [1.59, 2.33, -11.9, -7.7, -4.8], "optB88-vdW": [1.57, 2.18, -10.3, -6.4, -3.7], "RPBE": [1.81, 2.42, -12.8, -8.5, -5.5], "bonds_at_the_saddle": "C–H 1.82 Å", "log10_prefactor": 12.7}]}, "the_precursor_alone": {"about": "One dose and purge of the precursor on the clean face at 400 °C, in rev-vdW-DF2's simulation.", "gases_given_off_less_taken_up_per_nm2": {"Ti(CH3)Cl3(g)": -31, "TiCl3(g)": 28, "CH3(g)": 27, "CH4(g)": 2.4, "TiCl4(g)": 0.51, "C2H2(g)": 0.11}, "left_on_each_nm2": {"Ti(CH2)Cl3*": 1.9, "TiCl2*": 0.3, "TiCl4*": 0.098, "Ti*": 0.085}, "doubt": "For its gases to leave at 400 °C, the model's crowding has to weaken their binding: TiCl4's by at least 1.2 eV. On a real face they may stay, or react in another way.", "one_of_its_routes": "Ti(CH3)Cl3(g) → TiCl3(g) + CH3(g)", "steps": [{"step": "Ti(CH3)Cl3(g) → Ti(CH3)Cl3*", "values": "as above"}, {"step": "Ti(CH3)Cl3* → Ti(CH3)Cl2* + Cl*", "values": "as above"}, {"step": "Ti(CH3)Cl2* → TiCl2* + CH3*", "rev-vdW-DF2": [0.67, 1.23, -0.5, 1.8, 3.4], "r²SCAN+rVV10": [0.56, 1.2, -0.2, 2.0, 3.6], "optB88-vdW": [0.59, 1.18, 0.1, 2.2, 3.8], "RPBE": [0.51, 1.27, -0.9, 1.4, 3.1], "bonds_at_the_saddle": "Ti–C 3.65 Å", "log10_prefactor": 12.6}, {"step": "TiCl2* + Cl* → TiCl3*", "rev-vdW-DF2": [-0.54, 0.37, 8.4, 9.1, 9.5], "r²SCAN+rVV10": [-0.53, 0.43, 7.6, 8.5, 9.0], "optB88-vdW": [-0.49, 0.38, 8.2, 8.9, 9.4], "RPBE": [-0.41, 0.52, 6.7, 7.7, 8.4], "bonds_at_the_saddle": "Ti–Cl 3.52 Å", "log10_prefactor": 12.3}, {"step": "TiCl3* → TiCl3(g)", "rev-vdW-DF2": [3.32, 3.32, -16.4, -10.5, -6.3], "r²SCAN+rVV10": [3.58, 3.58, -19.2, -12.7, -8.2], "optB88-vdW": [3.41, 3.41, -17.4, -11.2, -7.0], "RPBE": [1.82, 1.82, -0.5, 2.7, 4.9], "log10_prefactor": 18.8}, {"step": "CH3* → CH3(g)", "values": "as above"}]}, "by_thermodynamics": {"about": "Each reactant's most favourable overall reaction by itself or with the film, whatever its rate, among the calculated solids and this network's gases, by rev-vdW-DF2's free energy at 300 °C.", "Ti(CH3)Cl3": {"reaction": "Ti(CH3)Cl3(g) → 1/4 TiC(s) + 3/4 TiCl4(g) + 3/4 CH4(g)", "electronic energy, and free energy at 200, 300 and 400 °C with each gas at 1 bar, in eV": {"rev-vdW-DF2": [-0.89, -1.03, -1.05, -1.08], "r²SCAN+rVV10": [-0.85, -0.99, -1.01, -1.04], "optB88-vdW": [-0.85, -0.99, -1.02, -1.05], "RPBE": [-0.76, -0.9, -0.92, -0.95]}, "agreement": "The functionals agree on the sign at 300 °C, where they differ by up to 0.13 eV, or 13% of its mean size."}, "NH3": {"reaction": "NH3(g) → 3/2 H2(g) + 1/2 N2(g)", "electronic energy, and free energy at 200, 300 and 400 °C with each gas at 1 bar, in eV": {"rev-vdW-DF2": [0.84, -0.01, -0.12, -0.24], "r²SCAN+rVV10": [0.99, 0.14, 0.03, -0.09], "optB88-vdW": [0.77, -0.08, -0.19, -0.31], "RPBE": [0.8, -0.05, -0.16, -0.28]}, "agreement": "The functionals disagree on the sign at 300 °C, where they differ by up to 0.22 eV, or 176% of its mean size."}}, "decomposition_in_the_gas": {"method": "Single points in Gaussian bases in our DFT code, on PBE0-D3(BJ) structures, for the single steps that a search with the learned potential OrbMol-v2 found likeliest. Saddles have transition-state theory's rates, and bonds that break without one a ceiling, from rejoining at every collision. The rates are for 10 Pa of the vapour in 100 Pa of N2, and are forward ones alone, so less is lost where the products rejoin. Surfaces, chains and routes of several steps aren't counted, and can be far faster. Against 5 measured rates of silanes' and aluminium alkyls' eliminations at high pressure, the rates were off by a mean factor of 18.1 in ωB97M-V, 19.8 in PBE0-D3(BJ) and 86.0 in r²SCAN-D4. As free-energy barriers, in ωB97M-V, 8 differences between them of over 0.2 eV (0.68 on average) were 29% off, and 100% had the right sign. So ωB97M-V missed our pass mark (tenfold, with differences under 50% off and 85% right in sign). No transition metal's rate was checked, nor the slowing at low pressure. These rates aren't in the simulation.", "Ti(CH3)Cl3": {"fastest_at_400_°C": "Ti(CH3)Cl3 → TiCl3 + CH3", "log10 of a ceiling on the calculated channels' forward rate per second at 200, 300 and 400 °C": {"ωB97M-V": [-5.4, -1.9, 0.3], "PBE0-D3(BJ)": [-5.9, -2.3, 0.0], "r²SCAN-D4": [-7.2, -3.2, -0.7], "ωB97M(2)": [-7.0, -3.1, -0.6], "CCSD(T)": [-7.2, -3.2, -0.7]}}, "NH3": {"fastest_at_400_°C": "NH3 → NH2 + H", "log10 of a ceiling on the calculated channels' forward rate per second at 200, 300 and 400 °C": {"ωB97M-V": [-38.2, -29.6, -23.6], "PBE0-D3(BJ)": [-36.8, -28.6, -22.7], "r²SCAN-D4": [-36.3, -28.1, -22.3], "ωB97M(2)": [-38.4, -29.8, -23.8], "CCSD(T)": [-37.9, -29.4, -23.5]}}}}, "simulated_growth": {"about": "Simulated every 25 °C. Growth is the metal's atoms a nm² in the last cycle, and counts from 0.15. It's unlimited, as in chemical vapour deposition, if it's over 30 or if a dose of the precursor by itself still deposits over a quarter as much after 200 to 1,900 s of it, on the shared steps, which lack any traps or routes that this cycle's add. That deposit may then still be changing, by tenfold or more. What one reactant deposits otherwise is named at about that share, and etching is a net loss of the metal. Such rates assume an endless supply of gas. Self-limited growth needn't be saturated, since the cycle may clear the residues that stop a reactant by itself. A window is where growth is self-limited, the metal's share of the deposit is within 9 at.% of the film's, the precursor doesn't go on depositing with its residues, and no foreign solid is named. One is named only if it's favoured at the end of every dose (in unlimited growth, of the precursor's), among the elements and the incomplete set of compounds, nearly all binary, that were calculated. The face also has to hold over one atom a nm² of each of its foreign elements, even if only in whole ligands, so a solid may be favoured within a window too. Of several, the one that gains most for each of its atoms is named, though another may be more stable. All four functionals put every checked deposition from a halide, a carbonyl or RuO4 too far uphill, by about half of its enthalpy's mean size, so a lack of growth, or etching, may be false even where they agree.", "doubt": "On a nitride the model has only some of the states through which a real cycle may run, and the metal has to lose its halogens and organic ligands before it joins the film. That can decide the outcome, so a lack of growth may be false. In rev-vdW-DF2 a deposit of another composition grows at 650 °C, which doesn't count as the film. At 650 °C the solids gain 0.57 N for each Ti. Any metal from the precursor by itself grows at this compound face's rates, though it would soon cover the face, so such growth may be false. The precursor's carbon has no sink in the model's main runs, so any that stays shuts the face, and limits the growth by assumption. A lack of deposition by the precursor alone, or a window's upper end, is therefore no sign that it's stable. In the other limit, if its carbon can also become graphite with no barrier, which may be too easy, the precursor alone first goes on depositing at 425 °C in rev-vdW-DF2. Only bare C atoms and chains become graphite, so any other fragments can jam the face, and delay that by over 100 K.", "rev-vdW-DF2": {"°C": [100, 150, 200, 250, 300, 350, 400], "Ti in a cycle": [0, 0, 0, 0, 0, 0.11, 1.4], "N in a cycle": [0, 0, 0, 0, 0, 0.11, 1.4], "Ti from the precursor alone, with no sink for its carbon": [0, 0, 0, 0, 0, 0, 0.1], "Ti from the precursor alone, if its residues can form solids, and its carbon graphite, with no barrier": [0, 0, 0, 0, 0, 0, 0.1], "C left in broken ligands by its first dose": [0, 0.045, 0.66, 1.7, 2.1, 2.2, 2.0], "at_350_°C_where_the_cycles_give_no_growth": {"left_on_each_nm2": {"TiNCl2*": 2.6, "TiNCl3*": 0.2, "Ti(NH)Cl3*": 0.097}, "most_limiting_step": "TiNCl* → TiN* + Cl*, in the dose and purge of NH3. Its barrier on the bare face is 1.18 eV. Made ten times faster both ways, it raises the growth a few cycles later from 0.11 to 0.33, the most of 18 tried that pile up no residue. Over the last 20 of 200 more cycles the mean growth is 0.33 with that haste, and 0.11 without."}}, "r²SCAN+rVV10": {"outcomes": {"50 to 450 °C": "no growth of TiN", "475 to 525 °C": "self-limited growth", "550 to 600 °C": "unlimited growth, with solid C favoured", "625 to 650 °C": "unlimited growth, with solid TiC favoured"}, "°C": [100, 150, 200, 250, 300, 350, 400], "Ti in a cycle": [0, 0, 0, 0, 0, 0, 0.0055], "N in a cycle": [0, 0, 0, 0, 0, 0, 0.0055], "Ti from the precursor alone, with no sink for its carbon": [0, 0, 0, 0, 0, 0, 0], "Ti from the precursor alone, if its residues can form solids, and its carbon graphite, with no barrier": [0, 0, 0, 0, 0, 0, 0], "C left in broken ligands by its first dose": [0, 0.022, 0.51, 1.7, 2.2, 2.4, 2.4], "at_400_°C_where_the_cycles_give_no_growth": {"left_on_each_nm2": {"TiNCl3*": 1.6, "TiNCl2*": 1.1}, "most_limiting_step": "Cl* + H* → HCl(g), in the dose and purge of NH3. Its barrier on the bare face is 1.84 eV. Made ten times faster both ways, it raises the growth a few cycles later from 0.0055 to 0.0083, the most of 26 tried that pile up no residue. Over the last 20 of 200 more cycles the mean growth is 0.0099 with that haste, and 0.0055 without."}}, "optB88-vdW": {"outcomes": {"50 to 325 °C": "no growth of TiN", "350 to 450 °C": "self-limited growth", "475 to 575 °C": "unlimited growth, with solid C favoured", "600 to 650 °C": "unlimited growth, with solid TiC favoured"}, "°C": [100, 150, 200, 250, 300, 350, 400], "Ti in a cycle": [0, 0, 0, 0, 0, 0.17, 1.4], "N in a cycle": [0, 0, 0, 0, 0, 0.17, 1.4], "Ti from the precursor alone, with no sink for its carbon": [0, 0, 0, 0, 0, 0, 0.042], "Ti from the precursor alone, if its residues can form solids, and its carbon graphite, with no barrier": [0, 0, 0, 0, 0, 0, 0.046], "C left in broken ligands by its first dose": [0, 0.01, 0.36, 1.6, 2.2, 2.3, 2.2], "at_325_°C_where_the_cycles_give_no_growth": {"left_on_each_nm2": {"TiNCl2*": 2.2, "TiNCl3*": 0.69, "NH*": 0.078}, "most_limiting_step": "Ti(CH3)Cl3* → TiCl3* + CH3*, in the dose and purge of Ti(CH3)Cl3. Its barrier on the bare face is 1.50 eV. Made ten times faster both ways, it raises the growth a few cycles later from 0.0036 to 0.0068, the most of 22 tried that pile up no residue. Over the last 20 of 200 more cycles the mean growth is 0.0093 with that haste, and 0.0036 without."}}, "RPBE": {"outcomes": {"50 to 175 °C": "no growth of TiN", "200 to 300 °C": "no growth of TiN, with solid C favoured", "325 to 575 °C": "no growth of TiN", "600 °C": "unlimited growth, off the film's composition", "625 to 650 °C": "unlimited growth"}, "°C": [100, 150, 200, 250, 300, 350, 400], "Ti in a cycle": [0, 0, 0, 0, 0.015, 0.058, 0.1], "N in a cycle": [0, 0, 0, 0, 0.015, 0.058, 0.1], "Ti from the precursor alone, with no sink for its carbon": [0, 0, 0, 0, 0.027, 0.012, 0.028], "Ti from the precursor alone, if its residues can form solids, and its carbon graphite, with no barrier": [0, 0, 0, 0, 0.027, 0.013, 0.042], "C left in broken ligands by its first dose": [0, 0, 0.098, 0.58, 0.76, 0.52, 0.29], "at_400_°C_where_the_cycles_give_no_growth": {"left_on_each_nm2": {}, "most_limiting_step": "TiCl4* → TiCl4(g), in the dose and purge of Ti(CH3)Cl3. Its barrier on the bare face is 2.08 eV. Made ten times faster both ways, it raises the growth a few cycles later from 0.1 to 0.55, the most of 30 tried that pile up no residue. Over the last 20 of 200 more cycles the mean growth is 0.55 with that haste, and 0.1 without."}}, "rev-vdW-DF2, if every adsorbate crowds every other": {"50 to 325 °C": "no growth of TiN", "350 to 375 °C": "self-limited growth", "400 to 525 °C": "unlimited growth, with solid C favoured", "550 to 600 °C": "unlimited growth, with solid TiC favoured", "625 to 650 °C": "unlimited growth, off the film's composition, with solid TiC favoured"}, "rev-vdW-DF2, if a metal atom can join or leave the film with one halogen, as at a kink": {"50 to 250 °C": "no growth of TiN", "275 to 400 °C": "self-limited growth", "425 to 500 °C": "unlimited growth, with solid C favoured", "525 to 600 °C": "unlimited growth, with solid TiC favoured", "625 to 650 °C": "unlimited growth, off the film's composition, with solid TiC favoured"}}, "one_simulated_cycle": {"about": "Cycle 11 of rev-vdW-DF2's simulation at 400 °C, on each nm². Only the largest amounts are given.", "doses": [{"dose": "Ti(CH3)Cl3", "gases_given_off_less_taken_up": {"Ti(CH3)Cl3(g)": -33, "CH3(g)": 30, "TiCl3(g)": 28, "TiCl4(g)": 4.0, "CH4(g)": 2.4, "C2H2(g)": 0.075}, "left_after_its_purge": {"Ti(CH2)Cl3*": 0.98, "TiNCl2*": 0.98, "TiCl4*": 0.44}, "change_in_solids": {"TiN(s)": 1.4}}, {"dose": "NH3", "gases_given_off_less_taken_up": {"NH3(g)": -1.4, "CH4(g)": 0.86, "H2(g)": 0.61, "CH3(g)": 0.13, "HCl(g)": 0.091, "C2H2(g)": 0.027}, "left_after_its_purge": {"Ti(NH)Cl3*": 0.89, "TiNCl3*": 0.76, "TiNCl2*": 0.68, "TiCl4*": 0.061}, "change_in_solids": {}}]}, "simulated_window_up_to_400_°C": {"rev-vdW-DF2": "375 to 400 °C", "r²SCAN+rVV10": "none", "optB88-vdW": "350 to 400 °C", "RPBE": "none", "agreement": "The functionals disagree on whether there is one.", "rev-vdW-DF2, if every adsorbate crowds every other": "350 to 375 °C", "rev-vdW-DF2, if the steps whose tops weren't found have no barrier": "375 to 400 °C", "rev-vdW-DF2, if a metal atom can join or leave the film with one halogen, as at a kink": "275 to 400 °C", "what the precursor's own deposition leaves of each window if its carbon can also become graphite with no barrier": {"rev-vdW-DF2": "375 to 400 °C", "optB88-vdW": "350 to 400 °C"}, "caveat": "Within rev-vdW-DF2's window, a long dose of the precursor by itself favours solid C. It might go on decomposing on that solid, which the model can't show, so a real window may end far lower.", "solids_within_a_cycle": "At 400 °C rev-vdW-DF2 favours solid C after Ti(CH3)Cl3, by 1.55 eV an atom. The model keeps such atoms on top, for another dose to remove, so a real film may be less pure, or that solid."}}